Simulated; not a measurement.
{"series": "cyclo[CH(O)CH2CH2CHCHCH]* → cyclo[CCHCH(O)CH2CH2CH]* + H*, on the clean faces of conductors", "what_changes": "the face", "about": "These values are gathered from the members' own records, and the series may have further members that aren't given here. A pair of members is compared in the methods that have both. The methods disagree on it if two put it in opposite orders, each by more than any stated margin, and it's otherwise too close to tell if one is within that margin. Signs are counted likewise. A percentage is null where the mean size is within the margin. Agreement between methods doesn't show that they're right.", "quantities": [{"quantity": "the reaction's energy, in eV", "methods_and_checks": ["Plane-wave PAW DFT. rev-vdW-DF2 made the structures and vibrations, from starts that learned potentials proposed, and r²SCAN+rVV10, optB88-vdW and RPBE are single points on those structures. optB88-vdW is close kin to rev-vdW-DF2, so their agreement shows little, and RPBE has no dispersion, so it binds large fragments too weakly. A star marks what is adsorbed. Each fragment is alone in its cell on a clean face, where a film that grows is crowded and rough. Energies are electronic, with no zero-point energy unless they say so. Against 9 binding energies of H, O and small molecules on Ru, Rh and Ir, derived from measurements, the mean absolute error was 0.33 eV (29% of the mean size) in rev-vdW-DF2, 0.49 (43%) in r²SCAN+rVV10, 0.33 (29%) in optB88-vdW and 0.29 (25%) in RPBE. In rev-vdW-DF2, all of them were too strong. RPBE's error is mostly that of NH₃ and two alkanes, which it binds too weakly or not at all. In rev-vdW-DF2, 7 differences between them of over 0.2 eV (0.61 on average) were 25% off, and 100% had the right sign. So rev-vdW-DF2 missed our pass mark (0.2 eV and 25%, with differences under 50% off and 85% right in sign). Trends between faces are barely tested. No measured case had a halogen, a precursor or a large ligand, or was on Mo or a compound."], "members": [{"member": "Ru(0001)", "rev-vdW-DF2": 0.04, "r²SCAN+rVV10": 0.04, "optB88-vdW": 0.11, "RPBE": 0.07}, {"member": "W(110)", "rev-vdW-DF2": -0.58, "r²SCAN+rVV10": -0.69, "optB88-vdW": -0.54, "RPBE": -0.6}], "agreement": {"margin": 0.05, "all methods but RPBE": {"on_each_member's_sign": {"agree": 1, "disagree": 0, "too_close_to_tell": 1}, "on_each_pair's_order": {"agree": 1, "disagree": 0}}, "all methods": {"on_each_member's_sign": {"agree": 1, "disagree": 0, "too_close_to_tell": 1}, "on_each_pair's_order": {"agree": 1, "disagree": 0}}, "r²SCAN+rVV10 against rev-vdW-DF2": {"on_each_member's_sign": {"agree": 1, "disagree": 0, "too_close_to_tell": 1}, "on_each_pair's_order": {"agree": 1, "disagree": 0}, "mean_difference": -0.055, "mean_absolute_difference_as_percent_of_the_mean_size": 17.7, "mean_absolute_difference_in_changes_between_members_as_percent_of_their_mean_size": 17.7}, "optB88-vdW against rev-vdW-DF2": {"on_each_member's_sign": {"agree": 1, "disagree": 0, "too_close_to_tell": 1}, "on_each_pair's_order": {"agree": 1, "disagree": 0}, "mean_difference": 0.055, "mean_absolute_difference_as_percent_of_the_mean_size": 17.7, "mean_absolute_difference_in_changes_between_members_as_percent_of_their_mean_size": 4.8}, "RPBE against rev-vdW-DF2": {"on_each_member's_sign": {"agree": 1, "disagree": 0, "too_close_to_tell": 1}, "on_each_pair's_order": {"agree": 1, "disagree": 0}, "mean_difference": 0.005, "mean_absolute_difference_as_percent_of_the_mean_size": 8.1, "mean_absolute_difference_in_changes_between_members_as_percent_of_their_mean_size": 8.1}}}, {"quantity": "the barrier, as the rise from the reactants to the highest of them, the top and the products, in eV", "methods_and_checks": ["Plane-wave PAW DFT. rev-vdW-DF2 made the structures and vibrations, from starts that learned potentials proposed, and r²SCAN+rVV10, optB88-vdW and RPBE are single points on those structures. optB88-vdW is close kin to rev-vdW-DF2, so their agreement shows little, and RPBE has no dispersion, so it binds large fragments too weakly. A star marks what is adsorbed. Each fragment is alone in its cell on a clean face, where a film that grows is crowded and rough. Energies are electronic, with no zero-point energy unless they say so. Against 15 barriers of small molecules on Ru, Rh, Ir and NiAl, derived from measurements (three are those of functionals that match molecular beams, one of them RPBE), the mean absolute error was 0.41 eV (46% of the mean size) in rev-vdW-DF2, 0.50 (55%) in r²SCAN+rVV10, 0.35 (39%) in optB88-vdW and 0.16 (18%) in RPBE. On average rev-vdW-DF2 put the 7 from the gas 0.56 eV (77%) too low, the 5 splittings on the surface 0.29 eV (31%) too low and the 3 recombinations 0.28 eV (22%) too high. In rev-vdW-DF2, 29 differences between them of over 0.2 eV (0.87 on average) were 58% off, and 86% had the right sign. So rev-vdW-DF2 missed our pass mark (0.2 eV and 25%, with differences under 50% off and 85% right in sign). RPBE met it. Trends between faces are barely tested. No measured case had a halogen, a precursor or a large ligand, or was on Mo or a silicide."], "members": [{"member": "Ru(0001)", "rev-vdW-DF2": 0.54, "r²SCAN+rVV10": 0.56, "optB88-vdW": 0.6, "RPBE": 0.57}, {"member": "W(110)", "rev-vdW-DF2": 0.42, "r²SCAN+rVV10": 0.44, "optB88-vdW": 0.47, "RPBE": 0.45}], "agreement": {"margin": 0.05, "all methods but RPBE": {"on_each_member's_sign": {"agree": 2, "disagree": 0}, "on_each_pair's_order": {"agree": 1, "disagree": 0}}, "all methods": {"on_each_member's_sign": {"agree": 2, "disagree": 0}, "on_each_pair's_order": {"agree": 1, "disagree": 0}}, "r²SCAN+rVV10 against rev-vdW-DF2": {"on_each_member's_sign": {"agree": 2, "disagree": 0}, "on_each_pair's_order": {"agree": 1, "disagree": 0}, "mean_difference": 0.02, "mean_absolute_difference_as_percent_of_the_mean_size": 4.2, "mean_absolute_difference_in_changes_between_members_as_percent_of_their_mean_size": 0.0}, "optB88-vdW against rev-vdW-DF2": {"on_each_member's_sign": {"agree": 2, "disagree": 0}, "on_each_pair's_order": {"agree": 1, "disagree": 0}, "mean_difference": 0.055, "mean_absolute_difference_as_percent_of_the_mean_size": 11.5, "mean_absolute_difference_in_changes_between_members_as_percent_of_their_mean_size": 8.3}, "RPBE against rev-vdW-DF2": {"on_each_member's_sign": {"agree": 2, "disagree": 0}, "on_each_pair's_order": {"agree": 1, "disagree": 0}, "mean_difference": 0.03, "mean_absolute_difference_as_percent_of_the_mean_size": 6.2, "mean_absolute_difference_in_changes_between_members_as_percent_of_their_mean_size": 0.0}}}]}